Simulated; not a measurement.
{"formula": "YCo3O6", "space_group": "C2/m", "property": "effective masses", "method": {"name": "r²SCAN+U without spin–orbit coupling or phonons, as the bare bands' conductivity masses, averaged over each edge's carriers at 300 K", "program": "The DFT code and BoltzTraP2 26.3.1", "known_error": "We have no test on the edges of a gap that may lie between d levels, whose masses depend strongly on the functional and the U."}, "notes": ["A carrier's mass is the harmonic mean over directions.", "The distance to the next band is the least at one k-point, among the states within 0.1 eV of the edge.", "Coordinates of k are in the reciprocal axes of the conventional cell.", "The remaining notes are on the crystal's structure and ground state.", "In a compound of low-spin Fe, Co or Ni without moments, the gap in r²SCAN+U can be too wide as well as too narrow."], "values": {"electron_mass_mₑ": 1.3, "electron_masses_by_direction_mₑ": {"at 10° from a": 1.1, "along b": 1.3, "at 10° from the normal to the ab plane": 1.8}, "electron_density_of_states_mass_mₑ": 3.6, "effective_density_of_conduction_states_at_300_K_per_cm3": 1.7e+20, "conduction_bottom_at": "near k = (0.5, 0, −0.44)", "distance_to_the_next_conduction_band_eV": 0.11, "hole_mass_mₑ": 2.9, "hole_masses_by_direction_mₑ": {"at 5° from c": 3.0, "across that direction": 2.8}, "hole_density_of_states_mass_mₑ": 9.8, "effective_density_of_valence_states_at_300_K_per_cm3": 7.7e+20, "valence_top_at": "near k = (0.14, 0.51, 0.38)", "distance_to_the_next_valence_band_eV": 0.13}, "structure": {"cell": {"a": 4.877, "b": 8.441, "c": 5.483, "beta": 107.16}, "sites": [["Y", "2a", 0, 0, 0], ["Co", "2d", 0, 0.5, 0.5], ["Co", "4h", 0, 0.1685, 0.5], ["O", "4i", 0.2269, 0, 0.6914], ["O", "8j", 0.2325, 0.335, 0.6935]], "relaxed_in": "r²SCAN+U (U = 2.3 eV on Co)", "starting_structure": "a guess, made by putting other elements into another crystal's structure, and relaxing or resizing it with learned potentials"}, "ground_state": {"method": "r²SCAN+U", "program": "dft", "energy_above_hull_meV_per_atom": 20, "magnetic_order": "none"}, "run_times": {"this_property": ["r²SCAN+U single point with band energies, 5 runs (10 atoms, 360 k-points): from 11 s (bands at 152 k-points) to 18 s (bands at 320 k-points) on 16 vCPUs (AMD EPYC), summing to 71 s.", "r²SCAN+U single point with band energies (10 atoms, 360 k-points, bands at 2 k-points): 15 s on 4 vCPUs (AMD EPYC).", "BoltzTraP2, band interpolation and Boltzmann transport (10 atoms, 7 bands, 657 irreducible k-points): 16 s on 4 vCPUs (Intel Xeon).", "Together these used 21 vCPU-minutes."]}}